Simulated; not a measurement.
{"formula": "ErPO4", "space_group": "I4_1/amd", "property": "relaxed structure and ground state", "method": {"name": "PBE+D3", "program": "our DFT code", "in_general": "The crystal is relaxed with density functional theory in our DFT code, a plane-wave PAW code, using PBE+D3, with spin. That is PBE, a GGA functional, with the D3(BJ) correction for dispersion forces. DFT starts from a learned potential's guess (PET-MAD or PET-OMat) where that lies near the starting structure, and from the starting structure too where the guess goes far. A few collinear magnetic orders are tried wherever a moment survives, and the relaxation keeps the starting symmetry unless such an order lowers it. All this is at 0 K, for perfectly ordered crystals, without zero-point energy, spin–orbit coupling or a Hubbard U.", "caveats": ["Holding 4f in the core can leave false steps in formation energy against La and Lu, which keep it in the valence. We haven't measured them in PBE+D3. A frozen 4f shell overstates the lanthanides' contraction. In our r²SCAN tests against measured cells, insulators' volumes were typically 2% too large with Pr or Nd and 1 to 2% too small with Dy to Tm, against 0.5% too large with Y, La or Lu.", "Our PAW files hold the 4f electrons of Er in the core, as those of a trivalent ion, so its 4f moments and levels are left out unless a method treats that shell by name."]}, "notes": ["Er is calculated as trivalent, with its 4f electrons held in the core, so their moment and levels are left out. Its PAW file is pslibrary's, regenerated by Quantum ESPRESSO 7.5's atomic code with an added f projector that was set by agreement with VASP.", "Holding 4f in the core can leave false steps in formation energy against La and Lu, which keep it in the valence. We haven't measured them in PBE+D3. A frozen 4f shell overstates the lanthanides' contraction. In our r²SCAN tests against measured cells, insulators' volumes were typically 2% too large with Pr or Nd and 1 to 2% too small with Dy to Tm, against 0.5% too large with Y, La or Lu."], "structure": {"origin_choice": 2, "cell": {"a": 6.858, "c": 5.997}, "sites": [["Er", "4a", 0, 0.75, 0.125], ["P", "4b", 0, 0.25, 0.375], ["O", "16h", 0, 0.0736, 0.213]], "relaxed_in": "PBE+D3", "starting_structure": "a measured one from the Crystallography Open Database", "before_relaxation": {"space_group": "I4_1/amd", "origin_choice": 2, "cell": {"a": 6.851, "c": 5.997}, "sites": [["Er", "4a", 0, 0.75, 0.125], ["P", "4b", 0, 0.25, 0.375], ["O", "16h", 0, 0.0743, 0.216]]}}, "values": {"volume_Å3_per_atom": 11.75, "density_g_per_cm3": 6.18, "formation_energy_eV_per_atom": -3.105, "band_gap_eV": 6.08, "least_direct_gap_eV": 6.08, "magnetic_order_without_4f_moments": "none"}, "measured": ["Measured at an unlisted temperature: a = 6.851 Å and c = 5.997 Å (Ni et al., American Mineralogist 80, 21, 1995; COD 9001658). The relaxed volume is 0.2% larger. In the measured cell, the relaxed fractional coordinates put every atom within 0.02 Å of its measured place."], "notes_on_the_results": {"notes": ["Relaxed ErPO₄: space group I4_1/amd, 12 atoms in the primitive cell, 11.75 Å³ per atom, 6.18 g/cm³", "Neighbours: Er has 8 O (4 at 2.28 and 4 at 2.36 Å) [distorted ErO₈ triangular dodecahedron]. P has 4 O at 1.55 Å. O has 1 P at 1.55 Å and 2 Er at 2.28 and 2.36 Å. The shortest Er–Er distance is 3.74 Å.", "Formation energy: −3.105 eV per atom, from hcp Er (space group P6_3/mmc), black P (space group Cmce; measured enthalpies usually start from red P or else from white P, which lies higher) and O₂ molecules.", "Magnetism: no moments survive from a start with parallel spins. Er's 4f moment is left out, since its 4f electrons are held in the core.", "Band gap (PBE+D3): 6.08 eV, direct, at Γ."]}, "run_times": {"this_calculation": ["Our DFT code, PBE+D3 single point, 2 runs (12 atoms): 6 s (256 k-points) and 7 s (4×4×4 k-mesh, spin-polarised) on 4 vCPUs (Intel Xeon).", "Our DFT code, PBE+D3 relaxation (12 atoms, 4×4×4 k-mesh, 6 steps): 12 s on 4 vCPUs (Intel Xeon).", "Our DFT code, PBE+D3 single point with band energies, 2 runs (12 atoms, 4×4×4 k-mesh): 3 s (bands at 3 k-points) and 8 s (bands at 50 k-points) on 4 vCPUs (Intel Xeon).", "s-dftd3, D3 dispersion energies at several volumes (12 atoms): 1 s on 4 vCPUs (AMD EPYC).", "Together these used 2.5 vCPU-minutes."]}}